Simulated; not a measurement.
{"formula": "Na3Np2VSe6", "space_group": "C2/m", "property": "relaxed structure and formation energy", "method": {"name": "r²SCAN", "program": "dft", "known_error": "On compounds of Pa to Cm in our tests, with or without rVV10, it missed over 50 measured formation enthalpies by 0.07 to 0.08 eV per atom and 147 volumes by 2.2% on average."}, "notes": ["A learned potential took the relaxation's first steps, and DFT finished it. No distortion of lower symmetry was looked for, except any that an order of spins or orbitals brings, so the crystal may be unstable against one.", "The values with spin–orbit coupling rest on a further run, with no atom moved and the spins started along c. All the others leave it out. With Pa to Cm we haven't tested the coupling's effect on the formation energy against measurement, and it can differ much between functionals and between programs.", "The hull is built from a list of measured and predicted phases of these elements, in the same method. Most of those were relaxed by a learned potential and then loosely by DFT, which in a few left the potential's cell as it was.", "In our tests the cohesive energies of 22 transition metals missed by 0.4 eV per atom on average, and a compound carries its elements' errors in proportion.", "In our tests the cohesive energies of Th to Cm missed by up to 1 eV per atom.", "A label such as Na1 counts that element's sites, in the structure's order.", "The formation energy is relative to bcc Na, α-Np, bcc V and trigonal Se.", "Our list of phases has no other structure of this formula, so none was compared.", "A partly filled 5f shell has several states in r²SCAN, and a calculation can end in one that is up to 0.1 eV per atom above the lowest, with another gap and another ranking of the magnetic orders.", "The moments on neptunium are the spins alone, without the orbital moment, which opposes the spin and is usually as large or larger. The real moments on neptunium, and their order, may be quite different, or they may vanish.", "Neptunium has no stable isotope, so this crystal is radioactive.", "Its two gaps alone don't show whether spin–orbit coupling has inverted the bands.", "r²SCAN can give a metal moments that are too large, or that the real one lacks, and can choose the wrong order."], "caution": "Some of these results are doubtful; see the notes after them.", "values": {"formation_energy_eV_per_atom": -1.566, "energy_above_hull_meV_per_atom": 15, "cohesive_energy_eV_per_atom": 4.22, "band_gap_eV": 0.0, "states_at_fermi_level_per_eV_per_atom": 0.18, "unenhanced_sommerfeld_coefficient_mJ_per_K2_per_mol_of_atoms": 0.42, "density_g_per_cm3": 5.91, "volume_Å3_per_atom": 25.0, "magnetic_order": "ferromagnetic", "kind_of_order_is_decided_in_this_method": false, "net_moment_μB_per_formula_unit": 10.0, "formation_energy_with_spin_orbit_eV_per_atom": -1.546, "band_gap_with_spin_orbit_eV": 0.06, "dimensions_of_bonding": 3, "is_polar": false, "nearest_neighbours_Å": {"V–Se": 2.71, "Np–Se": 2.88, "Na–Se": 2.97}, "neighbours": {"Na1": "6 Se (4 at 2.97 and 2 at 3.14 Å) [NaSe₆ octahedron, angles 81 to 99°]", "Na2": "6 Se (2 at 2.98, 2 at 2.99 and 2 at 3.10 Å) [NaSe₆ octahedron, angles 81 to 96°]", "Np": "6 Se (2 at 2.88, 2 at 2.89 and 2 at 2.90 Å) [NpSe₆ octahedron, angles 83 to 93°]", "V": "6 Se (2 at 2.71 and 4 at 2.74 Å) [VSe₆ octahedron]", "Se1": "1 V at 2.71 Å, 2 Np at 2.90 Å and 3 Na (2 at 2.99 and 1 at 3.14 Å)", "Se2": "1 V at 2.74 Å, 2 Np at 2.88 and 2.89 Å and 3 Na (1 at 2.97, 1 at 2.98 and 1 at 3.10 Å)"}, "lowest_mixture_of_other_formulas": [{"formula": "NaNpSe2", "space_group": "R-3m", "share_of_atoms": 0.5, "formation_energy_eV_per_atom": -1.793, "structure_is_from": "OQMD"}, {"formula": "Na3NpV2Se6", "space_group": "C2/m", "share_of_atoms": 0.5, "formation_energy_eV_per_atom": -1.37, "structure_is_from": "Alexandria"}], "energy_above_that_mixture_meV_per_atom": 15}, "structure": {"cell": {"a": 7.088, "b": 12.197, "c": 7.322, "beta": 108.57}, "sites": [["Na", "2a", 0, 0, 0], ["Na", "4g", 0, 0.3321, 0], ["Np", "4h", 0, 0.1673, 0.5], ["V", "2d", 0, 0.5, 0.5], ["Se", "4i", 0.2621, 0, 0.7258], ["Se", "8j", 0.235, 0.3421, 0.7279]], "relaxed_in": "r²SCAN", "before_relaxation": {"source": "a calculated one from the Alexandria database", "space_group": "C2/m", "cell": {"a": 6.976, "b": 12.093, "c": 7.398, "beta": 108.42}, "sites": [["Na", "2a", 0, 0, 0], ["Na", "4g", 0, 0.3304, 0], ["Np", "4h", 0, 0.1664, 0.5], ["V", "2d", 0, 0.5, 0.5], ["Se", "4i", 0.261, 0, 0.7233], ["Se", "8j", 0.232, 0.3428, 0.7242]]}}, "notes_on_the_results": {"notes": ["The states at the Fermi level are averaged over about 0.1 eV. Its bands overlap so little that this average may be what gives it most of them, so they and the Sommerfeld coefficient are only rough.", "Through its 6 Se, each Na shares edges with 6 Na, 4 Np and 2 V, and corners with 4 Np and 2 V. Through its 6 Se, Np shares edges with 6 Na, 3 Np and 3 V, and corners with 6 Na. Through its 6 Se, V shares edges with 6 Na and 6 Np, and corners with 6 Na.", "The magnetic order is undecided, since an order that lay near or below parallel spins in rougher runs has no final run on this structure.", "Any gap is under 0.05 eV, as the valence and conduction bands touch or nearly do. r²SCAN puts the filled 5f levels of neptunium too high and the empty ones too low, which can close a gap, and then makes its magnetic order unreliable.", "Its bands, in r²SCAN, touch or overlap only slightly, and that functional can close a real gap."]}, "run_times": {"relaxation_and_ground_state": ["The learned potential PET-OMat, first guess at the structure, which DFT may not use (12 atoms): 11 s on 4 vCPUs (AMD EPYC).", "r²SCAN single point (12 atoms, 40 k-points, spin-polarised): 84 s on 4 vCPUs (Intel Xeon).", "r²SCAN single point, 26 runs (spin-polarised): from 21 s (12 atoms, 180 k-points, light settings) to 14 min (24 atoms, 144 k-points) on 16 vCPUs, summing to 71 min.", "r²SCAN single point, 4 runs (spin-polarised): from 18 min (24 atoms, 90 k-points, light settings) to 4.8 h (48 atoms, 80 k-points) on 32 vCPUs (Intel Xeon), summing to 8.5 h.", "r²SCAN relaxation, 3 runs (spin-polarised): from 2.5 min (12 atoms, 180 k-points, 6 steps) to 14 min (24 atoms, 80 k-points, 5 steps) on 16 vCPUs, summing to 24 min.", "r²SCAN relaxation, 4 runs (spin-polarised): from 38 min (24 atoms, 32 k-points, 6 steps) to 4.4 h (48 atoms, 80 k-points, 2 steps) on 32 vCPUs (Intel Xeon), summing to 7.7 h.", "r²SCAN single point, with its SCF unconverged, 3 runs (spin-polarised): from 16 min (24 atoms, 160 k-points) to 85 min (48 atoms, 80 k-points) on 16 vCPUs (Intel Xeon), summing to 2.2 h.", "r²SCAN relaxation, with its SCF unconverged, 4 runs (spin-polarised): from 7.8 min (24 atoms, 32 k-points) to 58 min (48 atoms, 80 k-points) on 16 vCPUs (Intel Xeon), summing to 93 min.", "r²SCAN single point with band energies, 4 runs (12 atoms, 7×7×7 k-mesh, spin-polarised): from 1.8 min (bands at 32 k-points) to 9.4 min (bands at 407 k-points) on 16 vCPUs, summing to 20 min.", "r²SCAN single point with density of states (12 atoms, 4×4×4 k-mesh, 8×8×8 k-mesh for the density of states, spin-polarised): 48 s on 16 vCPUs (AMD EPYC).", "r²SCAN+SOC single point with density of states (12 atoms, 4×4×4 k-mesh, 8×8×8 k-mesh for the density of states): 32 min on 16 vCPUs (Intel Xeon).", "r²SCAN+SOC single point with band energies, 2 runs (12 atoms, 4×4×4 k-mesh): 4.5 min (bands at 20 k-points) and 12 min (with a search for the band edges over many further k-points) on 16 vCPUs (AMD EPYC).", "Together these used 622 vCPU-hours."]}}